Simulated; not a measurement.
{"series": "recombinative desorption, as the site changes (reaction: Br* + H* → HBr(g); crystal: Si; face: (001)-2×1 with rebonded SB steps; cover of the other sites: none; site's atoms: Si and Ge)", "what_changes": "the site", "about": "These values are gathered from the members' own records, and the series may have further members that aren't given here. A pair of members is compared in the methods that have both. The methods disagree on it if two put it in opposite orders, each by more than any stated margin, and it's otherwise too close to tell if one is within that margin. Signs are counted likewise. A percentage is null where the mean size is within the margin. Agreement between methods doesn't show that they're right.", "quantities": [{"quantity": "the largest rise on the whole way from the reactants to the products, any desorption included, in eV", "methods_and_checks": ["Plane-wave PAW DFT on slabs in the DFT code, with no zero-point terms. A learned potential proposed the structures, r²SCAN+rVV10 converged them, and any other method is a single point on those. This sort of step missed our check against measurements. Against 6 measured barriers to the desorption of H₂ from Si, Ge and diamond, and of HCl and HBr from Ge, with zero-point terms added and the lowest of our mechanisms for each, r²SCAN+rVV10 was off by 0.33 eV on average (15% of their mean size), and too high in 4. On the same structures the error was 0.34 eV (15%) in HSE06-D3(BJ), 0.43 eV (19%) in rev-vdW-DF2, 0.49 eV (21%) in RPBE. Of 8 differences over 0.3 eV between those cases, r²SCAN+rVV10 had the right sign in 8, and was off by 0.63 eV (39%) on average. Most of the references rest on desorption peaks with an assumed prefactor, and are uncertain by about 15%. The largest misses, on diamond, are each for one mechanism. RPBE has no dispersion term, so can put a state that dispersion binds, as it does a large adsorbed molecule, far too high. The methods' agreement is therefore also counted without it."], "members": [{"member": "at the two atoms of the upper terrace's last dimer (Si–Br and Ge–H)", "note": "No saddle was found. Its own record lists a doubt.", "r²SCAN+rVV10": 2.46, "HSE06-D3(BJ)": 2.48, "rev-vdW-DF2": 2.13, "RPBE": 2.07}, {"member": "at two neighbouring rebonded atoms at a step's foot (Si–Br and Ge–H)", "note": "No saddle was found. Its own record lists a doubt.", "r²SCAN+rVV10": 2.68, "HSE06-D3(BJ)": 2.68, "rev-vdW-DF2": 2.33, "RPBE": 1.98}], "agreement": {"margin": 0.03, "all methods but RPBE": {"on_each_member's_sign": {"agree": 2, "disagree": 0}, "on_each_pair's_order": {"agree": 1, "disagree": 0}}, "all methods": {"on_each_member's_sign": {"agree": 2, "disagree": 0}, "on_each_pair's_order": {"agree": 0, "disagree": 1}}, "HSE06-D3(BJ) against r²SCAN+rVV10": {"on_each_member's_sign": {"agree": 2, "disagree": 0}, "on_each_pair's_order": {"agree": 1, "disagree": 0}, "mean_difference": 0.01, "mean_absolute_difference_as_percent_of_the_mean_size": 0.4, "mean_absolute_difference_in_changes_between_members_as_percent_of_their_mean_size": 9.1}, "rev-vdW-DF2 against r²SCAN+rVV10": {"on_each_member's_sign": {"agree": 2, "disagree": 0}, "on_each_pair's_order": {"agree": 1, "disagree": 0}, "mean_difference": -0.34, "mean_absolute_difference_as_percent_of_the_mean_size": 13.2, "mean_absolute_difference_in_changes_between_members_as_percent_of_their_mean_size": 9.1}, "RPBE against r²SCAN+rVV10": {"on_each_member's_sign": {"agree": 2, "disagree": 0}, "on_each_pair's_order": {"agree": 0, "disagree": 1}, "mean_difference": -0.545, "mean_absolute_difference_as_percent_of_the_mean_size": 21.2, "mean_absolute_difference_in_changes_between_members_as_percent_of_their_mean_size": 140.9}}}, {"quantity": "the reaction energy, in eV", "methods_and_checks": ["Plane-wave PAW DFT on slabs in the DFT code, with no zero-point terms. A learned potential proposed the structures, r²SCAN+rVV10 converged them, and any other method is a single point on those. This sort of step missed our check against measurements. Against 6 measured barriers to the desorption of H₂ from Si, Ge and diamond, and of HCl and HBr from Ge, with zero-point terms added and the lowest of our mechanisms for each, r²SCAN+rVV10 was off by 0.33 eV on average (15% of their mean size), and too high in 4. On the same structures the error was 0.34 eV (15%) in HSE06-D3(BJ), 0.43 eV (19%) in rev-vdW-DF2, 0.49 eV (21%) in RPBE. Of 8 differences over 0.3 eV between those cases, r²SCAN+rVV10 had the right sign in 8, and was off by 0.63 eV (39%) on average. Most of the references rest on desorption peaks with an assumed prefactor, and are uncertain by about 15%. The largest misses, on diamond, are each for one mechanism. RPBE has no dispersion term, so can put a state that dispersion binds, as it does a large adsorbed molecule, far too high. The methods' agreement is therefore also counted without it."], "members": [{"member": "at the two atoms of the upper terrace's last dimer (Si–Br and Ge–H)", "note": "Its own record lists a doubt.", "r²SCAN+rVV10": 2.46, "HSE06-D3(BJ)": 2.48, "rev-vdW-DF2": 2.13, "RPBE": 1.84}, {"member": "at two neighbouring rebonded atoms at a step's foot (Si–Br and Ge–H)", "note": "Its own record lists a doubt.", "r²SCAN+rVV10": 2.68, "HSE06-D3(BJ)": 2.68, "rev-vdW-DF2": 2.33, "RPBE": 1.98}], "agreement": {"margin": 0.03, "all methods but RPBE": {"on_each_member's_sign": {"agree": 2, "disagree": 0}, "on_each_pair's_order": {"agree": 1, "disagree": 0}}, "all methods": {"on_each_member's_sign": {"agree": 2, "disagree": 0}, "on_each_pair's_order": {"agree": 1, "disagree": 0}}, "HSE06-D3(BJ) against r²SCAN+rVV10": {"on_each_member's_sign": {"agree": 2, "disagree": 0}, "on_each_pair's_order": {"agree": 1, "disagree": 0}, "mean_difference": 0.01, "mean_absolute_difference_as_percent_of_the_mean_size": 0.4, "mean_absolute_difference_in_changes_between_members_as_percent_of_their_mean_size": 9.1}, "rev-vdW-DF2 against r²SCAN+rVV10": {"on_each_member's_sign": {"agree": 2, "disagree": 0}, "on_each_pair's_order": {"agree": 1, "disagree": 0}, "mean_difference": -0.34, "mean_absolute_difference_as_percent_of_the_mean_size": 13.2, "mean_absolute_difference_in_changes_between_members_as_percent_of_their_mean_size": 9.1}, "RPBE against r²SCAN+rVV10": {"on_each_member's_sign": {"agree": 2, "disagree": 0}, "on_each_pair's_order": {"agree": 1, "disagree": 0}, "mean_difference": -0.66, "mean_absolute_difference_as_percent_of_the_mean_size": 25.7, "mean_absolute_difference_in_changes_between_members_as_percent_of_their_mean_size": 36.4}}}]}